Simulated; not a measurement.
{"formula": "Ba4Mg3Ga", "space_group": "P4/mmm", "property": "orbital make-up of the electronic states", "method": {"name": "r²SCAN, with Löwdin's projections of the states", "program": "our DFT code", "known_error": "In our tests on 61 crystals, our DFT code and VASP agreed within 0.05 eV on a centre and 1 point on a share nine times in ten, but another choice of orbitals often changes a share by 10 to 60% of itself, and typically moves a centre by 0.1 eV, or by 0.3 for an early metal's d and 0.7 for a metal's p."}, "notes": ["Our DFT code projects the states on free atoms' orbitals, made orthogonal by Löwdin's method, and our own script averages over energy, so counts and shares are approximate.", "A shell's centre is the mean energy of the middle 80% of its filled states, over all its element's atoms, and its marks are the means around their 10% and 90% points. Its count includes its share of the bonds, so a formally empty shell has one too.", "Energies are from the Fermi level, and states are counted down to −17 eV. A shell may have gaps between its marks, so its centre is a mean and needn't be a level. Weight in a distant band can pull a mark far out, and the centre too.", "Densities of states are of both spins, and are converged to about 5%, except beside narrow peaks and in dips. Those at the Fermi level are averaged over about 0.1 eV, so beside a steep edge they take in its tail.", "The rest of the states lies in shells that aren't named, such as most elements' outer s, or in no orbital, as between the atoms. Most metals' empty p shells aren't projected on, so their neighbours' counts and shares take in part of that weight.", "The empty d shell of Ba is projected on for the shares, and not for the counts.", "The d shell of Ba is wide enough to take in part of the neighbours' states, so its weight at the Fermi level can be too high.", "These states are calculated without spin–orbit coupling, which would split Ba 5p."], "structure": {"cell": {"a": 4.237, "c": 17.638}, "sites": [["Ba", "2g", 0, 0, 0.1301], ["Ba", "2g", 0, 0, 0.3916], ["Mg", "1c", 0.5, 0.5, 0], ["Mg", "2h", 0.5, 0.5, 0.2581], ["Ga", "1d", 0.5, 0.5, 0.5]], "relaxed_in": "r²SCAN", "starting_structure": "a calculated one from the Alexandria database"}, "values": {"filled_shells": {"Ba 5p": {"electrons_per_atom": 6.0, "centre_eV": -14.15, "lower_mark_eV": -14.4, "upper_mark_eV": -13.9}, "Ga 4s": {"electrons_per_atom": 1.8, "centre_eV": -5.52, "lower_mark_eV": -6.0, "upper_mark_eV": -4.2}, "Ga 4p": {"electrons_per_atom": 2.8, "centre_eV": -0.88, "lower_mark_eV": -4.1, "upper_mark_eV": -0.2}}, "states_at_the_fermi_level_per_eV_per_atom": 0.78, "mean_states_per_eV_per_atom_in_ranges_from_the_fermi_level": {"−1.5 to 0 eV": 0.73, "−0.3 to 0 eV": 0.92, "0 to 0.3 eV": 0.78, "0 to 1.5 eV": 0.79}, "shares_at_the_fermi_level_percent": {"Ba 5d": 58, "Ga 4p": 15, "Ga 4s": 1, "the rest": 26}, "states_at_the_fermi_level_per_eV_per_atom_of_its_element": {"Ba 5d": 0.91, "Ga 4s": 0.039, "Ga 4p": 0.92}}, "ground_state": {"method": "r²SCAN", "program": "our DFT code", "energy_above_hull_meV_per_atom": 57, "magnetic_order": "none"}, "notes_on_the_results": {"notes": ["Within 1.5 eV of the Fermi level the density of states, per eV and atom and averaged over about 0.1 eV, is highest (1.04) at −0.35 eV. Within 1.5 eV of the Fermi level it is lowest (0.19) at the lower end of that range."]}, "run_times": {"this_property": ["Our DFT code, r²SCAN single point with density of states, 2 runs (8 atoms, 243 k-points, 1,024-point k-mesh for the density of states): 16 to 19 s each on 16 vCPUs (AMD EPYC).", "Of these, the runs added for the analysis of the shells (methods run: r²SCAN) used 4.3 vCPU-minutes.", "Of these, the runs added for the analysis of the Fermi level (methods run: r²SCAN) used 5.1 vCPU-minutes.", "A calculation may also rest on runs that weren't added for it."]}}